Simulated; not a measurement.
{"formula": "YPt3", "space_group": "P6_3/mmc", "property": "orbital make-up of the electronic states", "method": {"name": "r²SCAN, with Löwdin's projections of the states", "program": "our DFT code", "known_error": "In our tests on 61 crystals, our DFT code and VASP agreed within 0.05 eV on a centre and 1 point on a share nine times in ten, but another choice of orbitals often changes a share by 10 to 60% of itself, and typically moves a centre by 0.1 eV, or by 0.3 for an early metal's d and 0.7 for a metal's p."}, "notes": ["Our DFT code projects the states on free atoms' orbitals, made orthogonal by Löwdin's method, and our own script averages over energy, so counts and shares are approximate.", "A shell's centre is the mean energy of the middle 80% of its filled states, over all its element's atoms, and its marks are the means around their 10% and 90% points. Its count includes its share of the bonds, so a formally empty shell has one too.", "Energies are from the Fermi level, and states are counted down to −12 eV, or −17 for Y 4d. A shell may have gaps between its marks, so its centre is a mean and needn't be a level. Weight in a distant band can pull a mark far out, and the centre too.", "Densities of states are of both spins, and are converged to about 5%, except beside narrow peaks and in dips. Those at the Fermi level are averaged over about 0.1 eV, so beside a steep edge they take in its tail.", "The rest of the states lies in shells that aren't named, such as most elements' outer s, or in no orbital, as between the atoms. Most metals' empty p shells aren't projected on, so their neighbours' counts and shares take in part of that weight.", "The d shell of Y is wide enough to take in part of the neighbours' states, so its weight in the filled states and at the Fermi level can be too high.", "These states are calculated without spin–orbit coupling, which would split Pt 5d."], "structure": {"cell": {"a": 5.802, "c": 9.487}, "sites": [["Y", "2a", 0, 0, 0], ["Y", "2c", "1/3", "2/3", 0.25], ["Pt", "6g", 0.5, 0, 0], ["Pt", "6h", 0.8241, 0.6482, 0.25]], "relaxed_in": "r²SCAN", "starting_structure": "a calculated one from the Alexandria database"}, "values": {"filled_shells": {"Y 4d": {"electrons_per_atom": 2.2, "centre_eV": -3.13, "lower_mark_eV": -5.5, "upper_mark_eV": -0.6}, "Pt 5d": {"electrons_per_atom": 9.0, "centre_eV": -2.99, "lower_mark_eV": -5.0, "upper_mark_eV": -1.0}}, "states_at_the_fermi_level_per_eV_per_atom": 0.83, "mean_states_per_eV_per_atom_in_ranges_from_the_fermi_level": {"−1.5 to 0 eV": 0.96, "−0.3 to 0 eV": 0.79, "0 to 0.3 eV": 0.61, "0 to 1.5 eV": 0.21}, "shares_at_the_fermi_level_percent": {"Pt 5d": 83, "Y 4d": 7, "the rest": 10}, "states_at_the_fermi_level_per_eV_per_atom_of_its_element": {"Y 4d": 0.24, "Pt 5d": 0.92}}, "ground_state": {"method": "r²SCAN", "program": "our DFT code", "energy_above_hull_meV_per_atom": 22, "magnetic_order": "none"}, "notes_on_the_results": {"notes": ["Within 1.5 eV of the Fermi level the density of states, per eV and atom and averaged over about 0.1 eV, is highest (1.55) at the lower end of that range. Within 1.5 eV of the Fermi level it is lowest (0.091) at +0.85 eV.", "The remaining notes are on the crystal's structure and ground state.", "The crystal lies 22 meV per atom above another structure of this formula, a measured one (COD 1537937) in space group Pm-3m."]}, "run_times": {"this_property": ["Our DFT code, r²SCAN single point with density of states (16 atoms, 196 k-points, 1,183-point k-mesh for the density of states): 30 s on 16 vCPUs (Intel Xeon)."]}}